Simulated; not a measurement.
{"formula": "Ca8Au2Al", "space_group": "C2/m", "property": "relaxed structure and formation energy", "method": {"name": "r²SCAN", "program": "our DFT code", "known_error": "On alloys and other crystals with few anions or none in our tests, it missed measured formation enthalpies by 0.05 eV per atom and volumes by 1.5% on average. Its competing phases and elements may have used any of our builds. Put on one zero, their energies agreed within 0.13 meV per atom in nine of ten, but about one magnetic run in fifty ended in another state."}, "notes": ["A learned potential took the relaxation's first steps, and DFT finished it. No distortion of lower symmetry was looked for, except any that an order of spins or orbitals brings, so the crystal may be unstable against one.", "The values with spin–orbit coupling rest on a further run, with no atom moved. All the others leave it out. In our tests on six compounds, our DFT code and VASP differed by 0.01 eV per atom on average in the coupling's effect on the formation energy.", "The hull is built from a list of measured and predicted phases of these elements, in the same method. Most of those were relaxed by a learned potential and then loosely by DFT, which in a few left the potential's cell as it was.", "In our tests the cohesive energies of 22 transition metals missed by 0.4 eV per atom on average, and a compound carries its elements' errors in proportion.", "The states at the Fermi level are averaged over about 0.1 eV.", "A label such as Ca1 counts that element's sites, in the structure's order.", "The formation energy is relative to fcc Ca, fcc Au and fcc Al.", "Our list of phases has no other structure of this formula, so none was compared."], "values": {"formation_energy_eV_per_atom": -0.364, "energy_above_hull_meV_per_atom": 62, "cohesive_energy_eV_per_atom": 2.83, "band_gap_eV": 0.0, "states_at_fermi_level_per_eV_per_atom": 0.58, "unenhanced_sommerfeld_coefficient_mJ_per_K2_per_mol_of_atoms": 1.37, "density_g_per_cm3": 3.5, "volume_Å3_per_atom": 31.96, "magnetic_order": "none", "formation_energy_with_spin_orbit_eV_per_atom": -0.375, "band_gap_with_spin_orbit_eV": 0.0, "states_at_fermi_level_with_spin_orbit_per_eV_per_atom": 0.59, "dimensions_of_bonding": 3, "is_polar": false, "nearest_neighbours_Å": {"Ca–Au": 3.04, "Ca–Al": 3.28}, "neighbours": {"Ca1": "2 Au at 3.04 Å, 1 Al at 3.28 Å and 8 Ca (2 at 3.64, 4 at 3.69 and 2 at 3.99 Å)", "Ca2": "2 Au at 3.12 Å, 1 Al at 3.36 Å and 8 Ca at 3.57 to 3.99 Å", "Ca3": "2 Au at 3.10 Å (108° apart), 8 Ca at 3.49 to 3.87 Å and 2 Al at 3.76 and 3.81 Å", "Au": "8 Ca (2 at 3.04, 4 at 3.10 and 2 at 3.12 Å) [square antiprism]", "Al": "12 Ca at 3.28 to 3.81 Å [cuboctahedron]"}, "lowest_mixture_of_other_formulas": [{"formula": "Ca5Au2", "space_group": "C2/c", "share_of_atoms": 0.636, "formation_energy_eV_per_atom": -0.573, "structure_is_from": "the Materials Project"}, {"formula": "Ca8Al3", "space_group": "P-1", "share_of_atoms": 0.333, "formation_energy_eV_per_atom": -0.185, "structure_is_from": "the Materials Project"}, {"formula": "Ca", "share_of_atoms": 0.03}], "energy_above_that_mixture_meV_per_atom": 62}, "structure": {"cell": {"a": 9.325, "b": 13.665, "c": 5.694, "beta": 104.28}, "sites": [["Ca", "4g", 0, 0.2399, 0], ["Ca", "4i", 0.371, 0, 0.1894], ["Ca", "8j", 0.1932, 0.1299, 0.5836], ["Au", "4h", 0, 0.3174, 0.5], ["Al", "2a", 0, 0, 0]], "relaxed_in": "r²SCAN", "before_relaxation": {"source": "a calculated one from the Alexandria database", "space_group": "C2/m", "cell": {"a": 9.307, "b": 13.735, "c": 5.737, "beta": 104.92}, "sites": [["Ca", "4g", 0, 0.2376, 0], ["Ca", "4i", 0.3708, 0, 0.1878], ["Ca", "8j", 0.1946, 0.1287, 0.5846], ["Au", "4h", 0, 0.3166, 0.5], ["Al", "2a", 0, 0, 0]]}}, "notes_on_the_results": {"notes": ["No moments survive from a start with parallel spins."]}, "run_times": {"relaxation_and_ground_state": ["The learned potential PET-MAD, first guess at the structure, which DFT may not use (11 atoms): 9 s on 4 vCPUs (AMD EPYC).", "Our DFT code, r²SCAN single point, 2 runs (11 atoms): 16 s (96 k-points, light settings) and 51 s (30 k-points, spin-polarised) on 4 vCPUs (AMD EPYC).", "Our DFT code, r²SCAN single point, 2 runs (11 atoms): 13 s (288 k-points) and 14 s (96 k-points, spin-polarised, light settings) on 16 vCPUs (AMD EPYC).", "Our DFT code, r²SCAN relaxation (11 atoms, 135 k-points, 5 steps): 16 s on 16 vCPUs (AMD EPYC).", "Our DFT code, r²SCAN single point with band energies (11 atoms, 144 k-points, bands at 186 k-points): 17 s on 16 vCPUs (AMD EPYC).", "Our DFT code, r²SCAN single point with density of states (11 atoms, 75 k-points, 600-point k-mesh for the density of states): 12 s on 16 vCPUs (AMD EPYC).", "Our DFT code, r²SCAN+SOC single point with density of states (11 atoms, 75 k-points, 600-point k-mesh for the density of states): 58 s on 16 vCPUs (AMD EPYC).", "Together these used 40 vCPU-minutes."]}}